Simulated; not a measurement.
{"formula": "C6H12O4S", "space_group": "P2_1", "property": "orbital make-up of the electronic states", "method": {"name": "r²SCAN+rVV10, with Löwdin's projections of the states", "program": "our DFT code", "known_error": "In our tests on 61 crystals, our DFT code and VASP agreed within 0.05 eV on a centre and 1 point on a share nine times in ten, but another choice of orbitals often changes a share by 10 to 60% of itself, and typically moves a centre by 0.1 eV, or by 0.3 for an early metal's d and 0.7 for a metal's p."}, "notes": ["Our DFT code projects the states on free atoms' orbitals, made orthogonal by Löwdin's method, and our own script averages over energy, so counts and shares are approximate.", "A shell's centre is the mean energy of the middle 80% of its filled states, over all its element's atoms, and its marks are the means around their 10% and 90% points. Its count includes its share of the bonds, so a formally empty shell has one too.", "Energies are from the valence-band top, and states are counted down to −12 eV. A shell may have gaps between its marks, so its centre is a mean and needn't be a level. Weight in a distant band can pull a mark far out, and the centre too.", "The shares of the highest filled and the lowest empty state are means over any states that are degenerate with them. Those within 0.3 eV can differ, since a flatter band nearby can outweigh that state.", "The rest of the states lies in shells that aren't named, such as most elements' outer s, or in no orbital, as between the atoms.", "The remaining notes are on the crystal's structure and ground state.", "In a crystal of molecules, the gap in r²SCAN+rVV10 was typically 35 to 45% narrower than by G₀W₀ in our tests."], "caution": "Some of these results are doubtful; see the notes after them.", "structure": {"cell": {"a": 4.646, "b": 8.053, "c": 9.609, "beta": 94.4}, "sites": [["C", "2a", 0.1712, 0, 0.3536], ["C", "2a", 0.1661, 0.9932, 0.0906], ["C", "2a", 0.2, 0.2783, 0.2391], ["C", "2a", 0.2471, 0.901, 0.2259], ["C", "2a", 0.2643, 0.4633, 0.2518], ["C", "2a", 0.3054, 0.1722, 0.3654], ["H", "2a", -0.0366, 0.2686, 0.2244], ["H", "2a", 0.0681, 0.5104, 0.9205], ["H", "2a", 0.064, 0.515, 0.6528], ["H", "2a", 0.0928, 0.8357, 0.4949], ["H", "2a", 0.1159, 0.7876, 0.2241], ["H", "2a", 0.1563, 0.5249, 0.161], ["H", "2a", 0.1697, 0.5115, 0.3449], ["H", "2a", 0.2318, 0.9214, 0.0021], ["H", "2a", 0.3816, 0.3055, 0.5364], ["H", "2a", 0.3552, 0.9924, 0.6492], ["H", "2a", 0.4348, 0.2402, 0.7695], ["H", "2a", 0.4586, 0.6631, 0.6281], ["O", "2a", 0.219, 0.2419, 0.4925], ["O", "2a", 0.2594, 0.9073, 0.4766], ["O", "2a", 0.4377, 1.0072, 0.7453], ["O", "2a", 0.4549, 0.36, 0.7579], ["S", "2a", 0.3418, 0.1932, 0.0825]], "relaxed_in": "r²SCAN+rVV10", "starting_structure": "a measured one from the Crystallography Open Database"}, "values": {"filled_shells": {"C 2p": {"electrons_per_atom": 2.7, "centre_eV": -5.9, "lower_mark_eV": -9.6, "upper_mark_eV": -2.5}, "H 1s": {"electrons_per_atom": 0.6, "centre_eV": -6.1, "lower_mark_eV": -10.0, "upper_mark_eV": -2.6}, "O 2p": {"electrons_per_atom": 4.7, "centre_eV": -4.68, "lower_mark_eV": -9.0, "upper_mark_eV": -1.7}, "S 3p": {"electrons_per_atom": 4.0, "centre_eV": -2.24, "lower_mark_eV": -6.4, "upper_mark_eV": -0.2}}, "shares_within_0.3_eV_of_the_valence_band_top_percent": {"S 3p": 79, "C 2p": 8, "O 2p": 6, "H 1s": 4, "the rest": 2}, "shares_within_0.3_eV_of_the_conduction_band_bottom_percent": {"C 2p": 25, "S 3p": 24, "H 1s": 18, "O 2p": 2, "the rest": 31}, "shares_of_the_highest_filled_state_percent": {"S 3p": 81, "C 2p": 9, "O 2p": 4, "H 1s": 3, "the rest": 3}, "shares_of_the_lowest_empty_state_percent": {"C 2p": 25, "S 3p": 22, "H 1s": 20, "O 2p": 2, "the rest": 31}}, "ground_state": {"method": "r²SCAN+rVV10", "program": "our DFT code", "energy_above_hull_meV_per_atom": 159, "magnetic_order": "none"}, "notes_on_the_results": {"notes": ["What a shell has below the lowest energy that is counted, as in the 2s bands of N, O and F, is left out, so its count can be short. That limit may run through a band here, so the marks and centres of H 1s may depend on it.", "The remaining notes are on the crystal's structure and ground state.", "Its volume ends 6% smaller than in the measured structure from which it began. The calculation leaves out thermal and zero-point expansion."]}, "run_times": {"this_property": ["Our DFT code, r²SCAN+rVV10 single point with density of states (46 atoms, 54 k-points, 504-point k-mesh for the density of states): 1.7 min on 16 vCPUs (AMD EPYC)."]}}